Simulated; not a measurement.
{"formula": "RuRh6Pt", "space_group": "P4/mmm", "property": "relaxed structure and formation energy", "method": {"name": "r²SCAN", "program": "dft", "known_error": "On alloys and other crystals with few anions or none in our tests, it missed measured formation enthalpies by 0.05 eV per atom and volumes by 1.5% on average. Its competing phases and elements may have used any of our builds. Put on one zero, their energies agreed within 0.13 meV per atom in nine of ten, but about one magnetic run in fifty ended in another state."}, "notes": ["A learned potential took the relaxation's first steps, and DFT finished it. No distortion of lower symmetry was looked for, except any that an order of spins or orbitals brings, so the crystal may be unstable against one.", "The values with spin–orbit coupling rest on a further run, with no atom moved. All the others leave it out.", "The hull is built from a list of measured and predicted phases of these elements, in the same method. Most of those were relaxed by a learned potential and then loosely by DFT, which in a few left the potential's cell as it was.", "In our tests the cohesive energies of 22 transition metals missed by 0.4 eV per atom on average, and a compound carries its elements' errors in proportion.", "The states at the Fermi level are averaged over about 0.1 eV.", "A label such as Rh1 counts that element's sites, in the structure's order.", "The formation energy is relative to hcp Ru, fcc Rh and fcc Pt.", "Our list of phases has no other structure of this formula, so none was compared."], "structure": {"cell": {"a": 3.81, "c": 7.646}, "sites": [["Ru", "1a", 0, 0, 0], ["Rh", "1c", 0.5, 0.5, 0], ["Rh", "1d", 0.5, 0.5, 0.5], ["Rh", "4i", 0, 0.5, 0.2436], ["Pt", "1b", 0, 0, 0.5]], "relaxed_in": "r²SCAN", "before_relaxation": {"source": "a calculated one from the Alexandria database", "space_group": "P4/mmm", "cell": {"a": 3.849, "c": 7.726}, "sites": [["Ru", "1a", 0, 0, 0], ["Rh", "1c", 0.5, 0.5, 0], ["Rh", "1d", 0.5, 0.5, 0.5], ["Rh", "4i", 0, 0.5, 0.2439], ["Pt", "1b", 0, 0, 0.5]]}}, "values": {"formation_energy_eV_per_atom": -0.015, "energy_above_hull_meV_per_atom": 6, "cohesive_energy_eV_per_atom": 5.59, "band_gap_eV": 0.0, "states_at_fermi_level_per_eV_per_atom": 1.15, "unenhanced_sommerfeld_coefficient_mJ_per_K2_per_mol_of_atoms": 2.7, "density_g_per_cm3": 13.67, "volume_Å3_per_atom": 13.88, "magnetic_order": "none", "formation_energy_with_spin_orbit_eV_per_atom": -0.017, "band_gap_with_spin_orbit_eV": 0.0, "states_at_fermi_level_with_spin_orbit_per_eV_per_atom": 1.12, "dimensions_of_bonding": 3, "is_polar": false, "nearest_neighbours_Å": {"Rh–Rh": 2.66, "Ru–Rh": 2.66, "Rh–Pt": 2.69}, "neighbours": {"Ru": "12 Rh (8 at 2.66 and 4 at 2.69 Å) [cuboctahedron]", "Rh1": "8 Rh at 2.66 Å and 4 Ru at 2.69 Å [cuboctahedron]", "Rh2": "4 Pt at 2.69 Å and 8 Rh at 2.73 Å [cuboctahedron]", "Rh3": "2 Ru at 2.66 Å, 8 Rh (2 at 2.66, 4 at 2.69 and 2 at 2.73 Å) and 2 Pt at 2.73 Å [cuboctahedron]", "Pt": "12 Rh (4 at 2.69 and 8 at 2.73 Å) [cuboctahedron]"}, "shortest_distances_of_other_pairs_Å": {"Ru–Ru": 3.81, "Pt–Pt": 3.81, "Ru–Pt": 3.82}, "lowest_mixture_of_other_formulas": [{"formula": "RuRh2Pt", "space_group": "P4/mmm", "share_of_atoms": 0.5, "formation_energy_eV_per_atom": -0.04, "structure_is_from": "our own calculations"}, {"formula": "Rh", "share_of_atoms": 0.5}], "energy_above_that_mixture_meV_per_atom": 6}, "notes_on_the_results": {"notes": ["No lower state came from starting with parallel or opposed spins."]}, "run_times": {"relaxation_and_ground_state": ["The learned potential PET-MAD, first guess at the structure, which DFT may not use (8 atoms): 14 s on 4 vCPUs (Intel Xeon).", "r²SCAN single point, 21 runs: from 6 s (8 atoms, 300 k-points, light settings) to 26 s (16 atoms, 150 k-points, spin-polarised, light settings) on 4 vCPUs (AMD EPYC), summing to 4.8 min.", "r²SCAN single point (16 atoms, 192 k-points, spin-polarised, light settings): 15 s on 16 vCPUs (AMD EPYC).", "r²SCAN relaxation (8 atoms, 384 k-points, 3 steps): 13 s on 4 vCPUs (AMD EPYC).", "r²SCAN relaxation (8 atoms, 810 k-points, 4 steps): 9 s on 16 vCPUs (AMD EPYC).", "r²SCAN single point with band energies (8 atoms, 384 k-points, bands at 175 k-points): 14 s on 4 vCPUs (AMD EPYC).", "r²SCAN single point with density of states (8 atoms, 216 k-points, 1,728-point k-mesh for the density of states): 17 s on 4 vCPUs (AMD EPYC).", "r²SCAN+SOC single point with density of states (8 atoms, 216 k-points, 1,728-point k-mesh for the density of states): 24 s on 16 vCPUs (AMD EPYC).", "Together these used 36 vCPU-minutes."]}}